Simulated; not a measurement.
{"formula": "Fe2Si", "space_group": "P-3m1", "property": "core-level shift in X-ray photoemission", "of": {"line": "Fe 2p", "reference": "LaFePO, in space group 129"}, "method": {"name": "r²SCAN without spin–orbit coupling, with a core electron lifted to the Fermi level on one atom in a supercell of 48 atoms, and the valence electrons relaxed (ΔSCF). Our own script subtracts the reference crystal's result", "program": "VASP 6.6.1", "known_error": "Our only tests on magnets were ten lines of Fe, Co, Ni, NiO, Co₃Sn₂S₂, CuBi₂O₄ and VN (to which r²SCAN gives moments), of which divalent Cu's lay 1.5 eV below the measured one, and the others from 0.7 below to 0.4 above, while in ionic oxides without moments most lines were about 1 eV too high."}, "notes": ["The sites of Fe are numbered as the structure lists them, and a value without a site is the mean over its atoms.", "A positive shift is a higher binding energy than the reference's. The initial-state part is from the level's depth in the ground state, and the screening part is positive where the hole is screened less well than in the reference. Satellites, vibrations and surfaces are left out.", "The level's depth is from the crystal's own cell, and the screening part from two runs of the supercell with the same settings, with the hole and without. There the hole's atom is a species of its own, and the others may have softer PAW files.", "The reference was calculated at its structure as relaxed in r²SCAN.", "The remaining notes are on the crystal's structure and ground state.", "r²SCAN puts the magnetic metals Cr, Fe and Co too low in energy beside many of their compounds, so one that has been made can seem unstable, most of all where that element is among its competing phases.", "r²SCAN can give a metal moments that are too large, or that the real one lacks, and can choose the wrong order."], "structure": {"cell": {"a": 3.898, "c": 4.813}, "sites": [["Fe", "1a", 0, 0, 0], ["Fe", "1b", 0, 0, 0.5], ["Fe", "2d", "1/3", "2/3", 0.1789], ["Si", "2d", "1/3", "2/3", 0.6797]], "relaxed_in": "r²SCAN", "starting_structure": "a calculated one from the Materials Project"}, "values": {"binding_energy_from_the_fermi_level_eV": 707.29, "binding_energy_shift_eV": 0.49, "initial_state_part_eV": 0.22, "screening_part_eV": 0.27, "binding_energy_from_the_fermi_level_by_site_eV": {"Fe1": 708.12, "Fe2": 707.01, "Fe3": 707.02}, "binding_energy_shift_by_site_eV": {"Fe1": 1.32, "Fe2": 0.21, "Fe3": 0.22}, "initial_state_part_by_site_eV": {"Fe1": 0.79, "Fe2": 0.09, "Fe3": 0.01}, "screening_part_by_site_eV": {"Fe1": 0.53, "Fe2": 0.12, "Fe3": 0.21}, "counted_from": "the Fermi level", "reference_counted_from": "the Fermi level"}, "ground_state": {"method": "r²SCAN", "program": "our DFT code", "energy_above_hull_meV_per_atom": 28, "magnetic_order": "antiferromagnetic"}, "notes_on_the_results": {"notes": ["The spins were started in the crystal's antiferromagnetic order. The reference, LaFePO, is calculated with no moments allowed, so any shift includes what the moments themselves do. The calculated moment on Fe, if it is real, would split the line into a multiplet. That is left out, since the level is averaged over both spins, so a spectrum's tallest peak may lie elsewhere. The hole changes its atom's valence moment from 2.8 to 2.1 μB at Fe1. A real line then has satellites, and this is the energy of its best screened part."]}, "run_times": {"this_property": ["VASP, r²SCAN ground state with its core levels, 2 runs: 9.7 min (12 atoms, 845 k-points, spin-polarised) and 13 min (8 atoms, 648 k-points) on 16 vCPUs (AMD EPYC).", "VASP, r²SCAN ΔSCF core-level binding energy from a ground state and a core-hole run, 4 runs: from 23 min to 53 min (both of those: 48 atoms, 4×4×4 k-mesh, spin-polarised) on 16 vCPUs, summing to 2.5 h.", "Together these used 46 vCPU-hours.", "Its runs, timed or not, include those on its reference."]}}